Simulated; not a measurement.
{"formula": "YRhB4", "space_group": "Pbam", "property": "phonon-limited electrical resistivity", "method": {"name": "Harmonic phonons and their coupling to the electrons by linear response in PBEsol, without spin–orbit coupling, and then the Boltzmann equation, whose result our own script scales to the converged plasma energy", "program": "dft", "known_error": "In our tests on 16 compounds, which were without spin–orbit coupling, it gave 0.45 to 1.6 times the measured resistivities, and typically 0.75 times."}, "notes": ["The mesh of phonons stands for a supercell 12 Å wide. The electrons' smearing of 0.4 eV, with which the phonons were calculated, can hide a weak charge-density wave. For the sums over the Fermi surface, the phonons and their coupling were interpolated onto a much denser mesh.", "The resistivity that is given without an axis is the inverse of the conductivity's mean over directions, the mean free path is a mean too, and the plasma energy a root mean square.", "In our tests on 19 superconductors, which were without spin–orbit coupling, λ in PBEsol missed the value inferred from experiment by a factor of 1.4 on average.", "It's in PBEsol since the DFT code's linear response in r²SCAN, as we've set it up, could have outlasted the time that we give a run.", "The remaining notes are on the crystal's structure and ground state.", "A real form can lie above another if it is made at high pressure or temperature. DFT can also misrank two forms, as r²SCAN puts rutile above anatase, and hcp Co above bcc."], "caution": "Some of these results are doubtful; see the notes after them.", "values": {"resistivity_300K_microohm_cm": 39, "resistivity_by_axis_300K_microohm_cm": {"a": 34, "b": 32, "c": 60}, "resistivity_rise_300K_percent_per_K": 0.5, "resistivity_77K_microohm_cm": 2.3, "resistivity_of_8nm_wire_along_best_of_three_axes_300K_microohm_cm": 50, "current_weighted_mean_free_path_300K_nm": 6.7, "drude_lifetime_300K_fs": 14, "electronic_thermal_conductivity_by_wiedemann_franz_300K_W_per_m_K": 19, "plasma_energy_eV": 3.0, "plasma_energy_by_axis_eV": {"a": 3.2, "b": 3.4, "c": 2.5}, "root_mean_square_fermi_speed_1e6_m_per_s": 0.4, "states_of_both_spins_at_fermi_level_per_eV_per_atom": 0.22, "electron_phonon_coupling_lambda": 0.41, "transport_electron_phonon_coupling": 0.41, "phonon_energy_below_which_half_of_the_transport_coupling_lies_meV": 49, "phonon_energy_below_which_half_of_the_resistivity_at_77K_lies_meV": 22}, "structure": {"cell": {"a": 5.954, "b": 11.547, "c": 3.557}, "sites": [["Y", "4g", 0.131, 0.1489, 0], ["Rh", "4g", 0.142, 0.4057, 0], ["B", "4h", 0.0224, 0.6922, 0.5], ["B", "4h", 0.112, 0.5467, 0.5], ["B", "4h", 0.1368, 0.9692, 0.5], ["B", "4h", 0.2109, 0.8132, 0.5]], "relaxed_in": "r²SCAN", "starting_structure": "a calculated one from the Materials Project"}, "ground_state": {"method": "r²SCAN", "program": "dft", "energy_above_hull_meV_per_atom": 7, "magnetic_order": "none"}, "notes_on_the_results": {"notes": ["The values aren't for the structure given, but for the one to which it relaxes again in PBEsol, where its volume is 2.1% smaller.", "In μΩ cm, the resistivity is 1207 times the transport coupling, λ_tr, over the square of the plasma energy in eV, times 0.74 for how fully 300 K excites the phonons, and times 0.97 for the rest: the current favours the states that scatter least, and the bands change within kT of the Fermi level. The rise with temperature and the value at 77 K are by Ziman's formula, which at 77 K lay 10 to 80% above the full Boltzmann equation in our tests.", "The wire is a square one along b, the best of three directions at right angles, whose walls scatter every electron diffusely. Wires in other directions may differ: in our two tests on cubic metals, they gave up to 7% more in NiAl, and about twice as much in ReO₃.", "The mean free path isn't scaled to the converged plasma energy, and its convergence with the mesh for the Fermi surface wasn't checked. With an eighth of the points on the mesh for the Fermi surface, the resistivity comes out within 1%, and the wire's differs by under 1%. The full mesh's density of states is within 3% of the converged one. The phonons' own mesh wasn't refined. At q = (0, 0, 0.5), q = (0, 0.5, 0), q = (0, 0.5, 0.5), q = (0.5, 0, 0), q = (0.5, 0.5, 0) and q = (0.5, 0.5, 0.5) in the reciprocal axes of the cell that is given, where a distortion would double the primitive cell, the phonons are merely interpolated, so an instability there could be missed.", "The remaining notes are on the crystal's structure and ground state.", "The crystal lies 7 meV per atom above another structure of this formula, one built by analogy with a form of YNiB₄, in space group I4/mmm."]}, "run_times": {"this_property": ["PBEsol single point (24 atoms, 48 k-points): 12 s on 4 vCPUs (Intel Xeon).", "PBEsol single point (24 atoms, 360 k-points): 23 s on 16 vCPUs (Intel Xeon).", "PBEsol relaxation (24 atoms, 160 k-points, 6 steps): 8 s on 16 vCPUs (AMD EPYC).", "PBEsol DFPT electron–phonon coupling with its ground state, Boltzmann resistivity and Eliashberg equations (24 atoms, 162 k-points, 6-point q-mesh, 3,072-point fine k- and q-mesh): 65 min on 60 vCPUs (AMD EPYC).", "Together these used 65 vCPU-hours."]}}